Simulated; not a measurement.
{"formula": "NaS2", "space_group": "I-42d", "property": "elastic stiffness", "method": {"name": "r²SCAN, from the stresses under strains of about 1% with the atoms relaxed, at 0 K", "program": "dft", "known_error": "In our tests of r²SCAN on semiconductors and insulators without moments, the bulk modulus was typically 6% from the measured one (167 crystals), and the shear modulus 4%, mostly too high (57)."}, "notes": ["The constants are the independent ones, in Voigt's notation, with x along a and y in the plane of a and b.", "The first three moduli are a polycrystal's, as Hill's means of Reuss's and Voigt's bounds, and they give the sound speeds and the Debye temperature. The hydrostatic bulk modulus is a single crystal's, in the limit of zero pressure. The minimum conductivity is Cahill's estimate of what vibrations alone would carry in the same solid fully disordered, at high temperature, and isn't the crystal's.", "An elastically stable crystal can still have unstable vibrations.", "The remaining notes are on the crystal's structure and ground state.", "The gap in r²SCAN is typically 20 to 30% too narrow, by our tests."], "structure": {"cell": {"a": 9.622, "c": 11.714}, "sites": [["Na", "8c", 0, 0, 0.1747], ["Na", "8d", 0.2708, 0.25, 0.125], ["S", "16e", 0.0325, 0.2531, 0.2968], ["S", "16e", 0.1171, 0.6468, 0.6483]], "relaxed_in": "r²SCAN", "starting_structure": "a measured one from the Crystallography Open Database"}, "values": {"bulk_modulus_GPa": 22.7, "shear_modulus_GPa": 9.7, "young_modulus_GPa": 25.4, "poisson_ratio": 0.31, "elastically_stable": true, "elastic_constants_GPa": {"C11": 37.6, "C12": 17.0, "C13": 15.6, "C33": 33.4, "C44": 9.0, "C66": 10.3}, "density_g_per_cm3": 2.13, "hydrostatic_bulk_modulus_GPa": 22.7, "bulk_modulus_bounds_GPa": [22.7, 22.7], "shear_modulus_bounds_GPa": [9.7, 9.7], "universal_anisotropy_index": 0.02, "bulk_over_shear_modulus": 2.35, "young_moduli_along_x_y_z_GPa": [27.2, 27.2, 24.5], "linear_compressibilities_along_x_y_z_per_TPa": [13.3, 13.3, 17.5], "longitudinal_sound_speed_km_per_s": 4.09, "transverse_sound_speed_km_per_s": 2.13, "mean_sound_speed_km_per_s": 2.38, "debye_temperature_K": 251, "minimum_lattice_thermal_conductivity_W_per_m_K": 0.58}, "measured": ["Measured: density 2.08 g/cm³."], "ground_state": {"method": "r²SCAN", "program": "dft", "energy_above_hull_meV_per_atom": 0, "magnetic_order": "none"}, "run_times": {"this_property": ["r²SCAN relaxation in a fixed cell for the elastic constants, 2 runs (24 atoms, 45 k-points, 6 steps): 4 s each on one H100 GPU.", "r²SCAN relaxation in a fixed cell for the elastic constants, 3 runs (24 atoms, 45 k-points): from 17 s (2 steps) to 78 s (7 steps) on 4 vCPUs, summing to 2.8 min.", "Together these used 11 vCPU-minutes and 8 s of an H100."]}}